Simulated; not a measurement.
{"formula": "GaTe", "space_group": "C2/m", "property": "an insulator's quasiparticle gap, as photoemission measures it", "method": {"name": "G₀W₀, starting from the crystal as relaxed in r²SCAN+rVV10", "program": "dft", "settings": {"start": "r²SCAN"}, "as_run": ["G₀W₀ from r²SCAN, by the DFT code, on the structure that r²SCAN+rVV10 relaxed in the DFT code, with the screening's full dependence on frequency and without spin–orbit coupling or phonons."], "by_quantity": ["band gap, least direct gap: G₀W₀ from r²SCAN"], "in_general": "One step of many-body perturbation theory corrects a starting functional's band edges for screened exchange and correlation. Excitons, phonons and spin–orbit coupling, which usually lower absorption edges, are left out. Started from r²SCAN it averaged 0.1 eV above 24 simple solids' measured gaps, and started from HSE06 0.3, scattering by 0.2. From r²SCAN, shallow filled d levels left gaps too narrow, by 1.4 eV in CuCl and 0.5 in ZnO, probably partly because our basis is incomplete. The DFT code calculates the quasiparticle levels. Our own scripts extrapolate them in plane waves and k-points, interpolate the corrections onto the crystal's denser bands, and for heavy atoms may estimate spin–orbit coupling from its effect in r²SCAN."}, "notes": ["G₀W₀ from r²SCAN, by the DFT code, on the structure that r²SCAN+rVV10 relaxed in the DFT code, with the screening's full dependence on frequency and without spin–orbit coupling or phonons."], "caution": "Some of these results are doubtful; see the notes after them.", "values": {"band_gap_by_G₀W₀_from_r²SCAN_in_eV": 1.93, "least_direct_gap_by_G₀W₀_from_r²SCAN_in_eV": 1.95, "excess_of_the_least_direct_gap_over_the_band_gap_by_G₀W₀_from_r²SCAN_in_eV": 0.02}, "structure": {"cell": {"a": 17.595, "b": 4.084, "c": 10.542, "beta": 105.27}, "sites": [["Ga", "4i", 0.0629, 0, 0.0825], ["Ga", "4i", 0.2604, 0, 0.6987], ["Ga", "4i", 0.3623, 0, 0.5829], ["Te", "4i", 0.0409, 0, 0.3254], ["Te", "4i", 0.3395, 0, 0.3248], ["Te", "4i", 0.345, 0, 0.9481]], "relaxed_in": "r²SCAN+rVV10", "starting_structure": "a measured one from the Crystallography Open Database"}, "notes_on_the_results": {"notes": ["Band gap by G₀W₀: 1.93 eV, indirect, from the zone-boundary point k = (1, 0, −0.5) to a point near k = (0.96, 0, −0.34). At their nearest, the two edges' k-points lie 0.10 Å⁻¹ apart. The least direct gap is 1.95 eV, at a point near k = (1, 0, −0.39). Here k is in the reciprocal axes of the conventional cell.", "In r²SCAN without rVV10, G₀W₀'s two edge states lie 1.34 eV apart. With bare exact exchange in place of r²SCAN's exchange and correlation they would lie 6.2 eV apart, so screening takes back 4.3 eV. The quasiparticles' weights Z are 0.78 at the top and 0.79 at the bottom.", "Convergence: 15 k-points, with the screening and the empty bands cut off at 100 eV, give an unconverged 1.90 eV. Extrapolating the mesh, from 10 and 15 points, changes that by +0.05 eV. Extrapolating the basis, by runs with harder PAW files and cutoffs of up to 260 eV on a coarser mesh, and by a remainder that is fitted to higher cutoffs in small cells, changes it by −0.03 eV. An edge lies between the mesh's points, where the correction is interpolated. The numerical error is about ±0.08 eV, mostly from the basis.", "Spin–orbit coupling narrows r²SCAN's gap by 0.05 eV, and with its effect on each edge G₀W₀ would give about 1.88 eV."], "on_the_method": {"caveats": ["An edge lies between the mesh's points, where the correction is interpolated. The numerical error is about ±0.08 eV, mostly from the basis."], "uncertainty_of_the_calculation": {"band gap": "0.08 eV"}}}, "run_times": {"this_calculation": ["G₀W₀@r²SCAN quasiparticle energies with their ground state, 4 runs (12 atoms): from 65 s (3 k-points, 1,004 bands, 105 eV screening cutoff) to 9.9 min (10 k-points, 917 bands, 100 eV screening cutoff) on 16 vCPUs (Intel Xeon), summing to 23 min.", "G₀W₀@r²SCAN quasiparticle energies with their ground state (12 atoms, 3 k-points, 917 bands, 100 eV screening cutoff): 2.6 min on 4 vCPUs (Intel Xeon).", "G₀W₀@r²SCAN quasiparticle energies with their ground state (12 atoms, 3 k-points, 3,590 bands, 260 eV screening cutoff): 7.0 min on 60 vCPUs (AMD EPYC).", "r²SCAN+rVV10 single point with band energies, 2 runs (12 atoms, 36 k-points): 26 s (bands at 3 k-points) and 37 s (bands at 8 k-points) on 4 vCPUs (Intel Xeon).", "r²SCAN single point, 2 runs (12 atoms): 17 s (36 k-points) and 28 s (120 k-points) on 4 vCPUs (Intel Xeon).", "r²SCAN single point with band energies (12 atoms, 36 k-points, bands at 63 k-points): 13 s on 16 vCPUs (Intel Xeon).", "r²SCAN single point with band energies, 4 runs (12 atoms, 36 k-points): from 15 s (bands at 3 k-points) to 25 s (bands at 22 k-points) on 4 vCPUs (Intel Xeon), summing to 85 s.", "r²SCAN+SOC single point with band energies (12 atoms, 36 k-points, with a search for the band edges over many further k-points): 9.1 min on 16 vCPUs (AMD EPYC).", "Together these used 16 vCPU-hours."]}}